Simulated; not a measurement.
{"formula": "MgCr2O4", "space_group": "Fd-3m", "property": "magnetic ground state among collinear orders", "method": {"name": "r²SCAN+U (U = 1 eV on Cr)", "program": "dft", "known_error": "On oxides and halides with a U in our tests, it told rightly whether a magnet has a net moment or is an antiferromagnet in 158 of 184, missed measured ordered moments by 0.3 μB on average, and gave an order to 10 of 11 that really have none."}, "notes": ["The moments are spins alone, and a site's is that within a sphere whose radius is about 0.4 of its atom's shortest bond.", "In our tests on oxides, the gap in r²SCAN with a U missed measured ones by 0.5 eV on average, and was about as often too wide as too narrow."], "caution": "Some of these results are doubtful; see the notes after them.", "structure": {"origin_choice": 2, "cell": {"a": 8.346}, "sites": [["Mg", "8a", 0.125, 0.125, 0.125], ["Cr", "16d", 0.5, 0.5, 0.5], ["O", "32e", 0.261, 0.261, 0.261]], "relaxed_in": "r²SCAN+U (U = 1 eV on Cr)", "starting_structure": "a measured one from the Crystallography Open Database"}, "values": {"magnetic_order": "antiferromagnetic", "kind_of_order_is_decided_in_this_method": true, "net_moment_μB_per_formula_unit": 0.0, "site_moments_μB": {"Cr": [2.44, -2.44]}, "list_of_orders": [{"order": "the ground state's order (spins opposed in 2/3 of the Cr–Cr pairs at 2.96 Å and 1/3 at 5.12 Å)", "energy_meV_per_magnetic_atom": -23}, {"order": "spins opposed in 2/3 of the Cr–Cr pairs at 2.96 Å and 2/3 at 5.12 Å", "energy_meV_per_magnetic_atom": -21}, {"order": "spins opposed in half of the Cr–Cr pairs at 2.96 Å and half at 5.12 Å", "energy_meV_per_magnetic_atom": -15.8}, {"order": "spins opposed in 1/3 of the Cr–Cr pairs at 2.96 Å and 2/3 at 5.12 Å", "energy_meV_per_magnetic_atom": -11.6}, {"order": "parallel spins", "energy_meV_per_magnetic_atom": 0}]}, "ground_state": {"method": "r²SCAN+U", "program": "dft", "energy_above_hull_meV_per_atom": 0}, "notes_on_the_results": {"notes": ["By their coarse meshes of k-points, the list's energies can be several meV off.", "Spins are opposed in 2/3 of the Cr–Cr pairs at 2.95 Å. The spins form (210) layers 0.9 Å apart, two up and two down.", "This is the lowest state found from six collinear starts. The list's distances and energies, per Cr, are from rougher runs with fewer k-points, on the structure relaxed from parallel spins. With the two compared states relaxed and with the full k-points, this state lies 26 meV per Cr below parallel spins. The list leaves out the state without moments, which lies at +2758.", "In its magnetic order, a distortion strains the crystal by up to 0.3% and shifts atoms by up to 0.01 Å, which is averaged out in the structure that is given."]}}